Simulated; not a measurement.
{"formula": "NaTlV2Cl8", "space_group": "R-3", "property": "effective masses", "method": {"name": "r²SCAN+U+rVV10 without spin–orbit coupling or phonons, as the bare bands' conductivity masses, averaged over each edge's carriers at 300 K", "program": "The DFT code and BoltzTraP2 26.3.1"}, "notes": ["A carrier's mass is the harmonic mean over directions.", "The distance to the next band is the least at one k-point, among the states within 0.1 eV of the edge.", "A density-of-states mass is that of one band with both spins which would hold as many carriers.", "The moments are held in their order, which a real crystal may have lost at 300 K. Another order, even of nearly the same energy, can halve or double a heavy mass.", "These masses can depend strongly on the U, and with the same U two codes differed by a quarter in one of our tests. Real carriers in such a crystal may hop as small polarons, which are left out.", "Coordinates of k are in the reciprocal axes of the conventional cell.", "The remaining notes are on the crystal's structure and ground state.", "In our tests on five chlorides and bromides, the gap in r²SCAN with a U was up to 1.5 eV too narrow.", "r²SCAN+U+rVV10 can choose the wrong magnetic order, or give one to a crystal that really has none."], "caution": "Some of these results are doubtful; see the notes after them.", "structure": {"cell": {"a": 6.422, "c": 26.837}, "sites": [["Na", "3a", 0, 0, 0], ["Tl", "3b", 0, 0, 0.5], ["V", "6c", 0, 0, 0.2494], ["Cl", "6c", 0, 0, 0.1665], ["Cl", "18f", -0.0124, 0.3454, 0.9397]], "relaxed_in": "r²SCAN+U+rVV10 (U = 1 eV on V)", "starting_structure": "a calculated one from the Alexandria database"}, "values": {"electron_mass_mₑ": 9.3, "electron_masses_by_direction_mₑ": {"in the ab plane": 9.2, "along c": 9.4}, "electron_density_of_states_mass_mₑ": 9.7, "effective_density_of_conduction_states_at_300_K_per_cm3": 7.6e+20, "conduction_bottom_at": "near k = (0.4, −0.05, 1.3)", "distance_to_the_next_conduction_band_of_its_spin_eV": 0.0, "distance_to_the_conduction_bottom_of_the_other_spin_eV": 0.87, "hole_mass_mₑ": 13, "hole_masses_by_direction_mₑ": {"in the ab plane": 13, "along c": 12}, "hole_density_of_states_mass_mₑ": 11, "effective_density_of_valence_states_at_300_K_per_cm3": 9e+20, "valence_top_at": "near k = (0.4, −0.05, 1.3)", "distance_to_the_next_valence_band_of_its_spin_eV": 0.0, "distance_to_the_valence_top_of_the_other_spin_eV": 1.65}, "ground_state": {"method": "r²SCAN+U+rVV10", "program": "dft", "energy_above_hull_meV_per_atom": 94, "magnetic_order": "ferromagnetic", "kind_of_order_is_decided_in_this_method": false}, "notes_on_the_results": {"notes": ["The remaining notes are on the crystal's structure and ground state.", "The magnetic order is undecided, since the lowest states are too close to rank with confidence.", "The gap depends on the order: in r²SCAN+U+rVV10 and on the same k-points, another state, with opposed spins and no net moment, has a gap that is 0.09 eV wider."], "on_the_method": {"known_error": "We have no test on magnets or on bands as narrow as its electrons' and holes', whose masses depend strongly on the functional and the U, and whose real carriers often hop as small polarons."}}, "run_times": {"this_property": ["r²SCAN+U+rVV10 single point with band energies, 6 runs (12 atoms, 196 k-points, spin-polarised): from 6 s (bands at 2 k-points) to 26 s (bands at 35 k-points) on 16 vCPUs, summing to 1.7 min.", "BoltzTraP2, band interpolation and Boltzmann transport (12 atoms, 10 bands, 279 irreducible k-points): 5 s on 4 vCPUs (AMD EPYC).", "Together these used 28 vCPU-minutes."]}}